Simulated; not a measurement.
{"formula": "LiRa2ReO6", "space_group": "Fm-3m", "property": "relaxed structure and formation energy", "method": {"name": "r²SCAN", "program": "dft", "known_error": "On oxides and halides in our tests, it missed measured formation enthalpies by 0.07 eV per atom and volumes by 1% on average."}, "notes": ["A learned potential took the relaxation's first steps, and DFT finished it. No distortion of lower symmetry was looked for, except any that an order of spins or orbitals brings, so the crystal may be unstable against one.", "The values with spin–orbit coupling rest on a further run, with no atom moved. All the others leave it out.", "The hull is built from a list of measured and predicted phases of these elements, in the same method. Most of those were relaxed by a learned potential and then loosely by DFT, which in a few left the potential's cell as it was.", "In our tests the cohesive energies of 22 transition metals missed by 0.4 eV per atom on average, and a compound carries its elements' errors in proportion.", "The formation energy is relative to bcc Li, bcc Ra, hcp Re and O₂ molecules.", "Our list of phases has no other structure of this formula, so none was compared.", "Nearly all the compounds of Ra from which the hull is built are copies of like elements' compounds, so a missing competing phase is likelier than usual.", "Radium has no stable isotope, so this crystal is radioactive.", "The gap in r²SCAN is typically 20 to 30% too narrow, by our tests."], "values": {"formation_energy_eV_per_atom": -2.515, "energy_above_hull_meV_per_atom": 0, "cohesive_energy_eV_per_atom": 5.42, "band_gap_eV": 2.39, "gap_is_direct": false, "least_direct_gap_eV": 2.4, "density_g_per_cm3": 8.64, "volume_Å3_per_atom": 14.24, "magnetic_order": "none", "formation_energy_with_spin_orbit_eV_per_atom": -2.508, "band_gap_with_spin_orbit_eV": 2.36, "least_direct_gap_with_spin_orbit_eV": 2.38, "dimensions_of_bonding": 3, "is_polar": false, "nearest_neighbours_Å": {"Re–O": 1.89, "Li–O": 2.26, "Ra–O": 2.94}, "neighbours": {"Li": "6 O at 2.26 Å [LiO₆ octahedron]", "Ra": "12 O at 2.94 Å [RaO₁₂ cuboctahedron]", "Re": "6 O at 1.89 Å [ReO₆ octahedron]", "O": "1 Re at 1.89 Å, 1 Li at 2.26 Å and 4 Ra at 2.94 Å"}, "shortest_distances_of_other_pairs_Å": {"Li–Ra": 3.59, "Ra–Re": 3.59}, "lowest_mixture_of_other_formulas": [{"formula": "Ra16Re6O37", "space_group": "C2/m", "share_of_atoms": 0.656, "formation_energy_eV_per_atom": -2.545, "structure_is_by_analogy": true}, {"formula": "Li5ReO6", "space_group": "C2/m", "share_of_atoms": 0.237, "formation_energy_eV_per_atom": -2.145, "structure_is_from": "the Materials Project"}, {"formula": "Ra5Re3O16", "space_group": "P6_3cm", "share_of_atoms": 0.089, "formation_energy_eV_per_atom": -2.418, "structure_is_by_analogy": true}, {"formula": "LiRa3Re2O9", "space_group": "P-3m1", "share_of_atoms": 0.018, "formation_energy_eV_per_atom": -2.406, "structure_is_by_analogy": true}], "energy_above_that_mixture_meV_per_atom": -79}, "structure": {"cell": {"a": 8.289}, "sites": [["Li", "4a", 0, 0, 0], ["Ra", "8c", 0.25, 0.25, 0.25], ["Re", "4b", 0.5, 0.5, 0.5], ["O", "24e", 0.2725, 0, 0]], "relaxed_in": "r²SCAN", "before_relaxation": {"source": "a guess, made by putting other elements into another crystal's structure, with its cell estimated from like compounds, by learned potentials and a fit to DFT's volumes", "space_group": "Fm-3m", "cell": {"a": 8.189}, "sites": [["Li", "4a", 0, 0, 0], ["Ra", "8c", 0.25, 0.25, 0.25], ["Re", "4b", 0.5, 0.5, 0.5], ["O", "24e", 0.267, 0, 0]]}}, "notes_on_the_results": {"notes": ["Through its 6 O, Li shares faces with 8 Ra, and corners with 6 Re. Through its 12 O, Ra shares faces with 4 Li, 6 Ra and 4 Re, and corners with 12 Ra. Through its 6 O, Re shares faces with 8 Ra, and corners with 6 Li.", "The relaxed crystal is itself among the listed phases, one built by analogy with a form of LiBa₂ReO₆.", "No moments survive from a start with parallel spins.", "The band gap is indirect, from Γ to X. The least direct gap lies at X."]}, "run_times": {"relaxation_and_ground_state": ["The learned potential PET-MAD, first guess at the structure, which DFT may not use (10 atoms): 17 s on 4 vCPUs (AMD EPYC).", "r²SCAN single point, 3 runs (10 atoms): from 5 s (4×4×4 k-mesh) to 15 s (4×4×4 k-mesh, spin-polarised) on 4 vCPUs (Intel Xeon), summing to 27 s.", "r²SCAN relaxation (10 atoms, 4×4×4 k-mesh, 6 steps): 19 s on 4 vCPUs (Intel Xeon).", "r²SCAN single point with band energies, 3 runs (10 atoms, 4×4×4 k-mesh): from 6 s (bands at 11 k-points) to 8 s (bands at 33 k-points) on 4 vCPUs (Intel Xeon), summing to 21 s.", "r²SCAN+SOC single point with band energies (10 atoms, 4×4×4 k-mesh, bands at 9 k-points): 42 s on 4 vCPUs (Intel Xeon).", "Together these used 8.4 vCPU-minutes."]}}